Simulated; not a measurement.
{"formula": "HgGa4Sb4Te", "space_group": "R3m", "property": "point defect", "of": {"defect": "Mg on Ga's site", "site": ["Ga", "3a", 0, 0, 0.196]}, "method": {"name": "HSE06 supercell at one k-point, with the atoms held where r²SCAN+rVV10 left them after a search in PBEsol, and corrected for its size", "program": "VASP 6.6.1, with our DFT code for the band gap and the permittivities, and pydefect 0.10.1 for the correction"}, "notes": ["Only the nearest neighbours are listed, so longer bonds may be left out.", "A shallow level's depth isn't the hybrid's own, since the model takes its mass and permittivity from the study in r²SCAN.", "The remaining notes are on the crystal's structure and ground state.", "Without spin–orbit coupling, a narrow gap in r²SCAN+rVV10 of a compound of Sb, Te, Hg or Tl can be too wide as well as too narrow.", "With spin–orbit coupling a gap in r²SCAN+rVV10 is usually too narrow, so it needn't be nearer the real one than the gap without."], "caution": "Some of these results are doubtful; see the notes after them.", "structure": {"cell": {"a": 4.352, "c": 54.059}, "sites": [["Hg", "3a", 0, 0, 0], ["Ga", "3a", 0, 0, 0.196], ["Ga", "3a", 0, 0, 0.3993], ["Ga", "3a", 0, 0, 0.594], ["Ga", "3a", 0, 0, 0.7976], ["Sb", "3a", 0, 0, 0.0502], ["Sb", "3a", 0, 0, 0.245], ["Sb", "3a", 0, 0, 0.4483], ["Sb", "3a", 0, 0, 0.8466], ["Te", "3a", 0, 0, 0.6425]], "relaxed_in": "r²SCAN+rVV10", "starting_structure": "a calculated one, made by putting other elements into a structure from the Materials Project or the Crystallography Open Database and relaxing it with the learned potential PET-OMat"}, "values": {"host_band_gap_eV": 0.57, "stable_charges": [0, -1], "transition_levels": [{"charges": "0/-1", "above_valence_band_eV": 0.02, "below_conduction_band_eV": 0.55, "kind": "shallow acceptor"}]}, "ground_state": {"method": "r²SCAN+rVV10", "program": "our DFT code", "energy_above_hull_meV_per_atom": 15, "magnetic_order": "none"}, "notes_on_the_results": {"notes": ["Charges from +1 to −1 were calculated, in a supercell of 70 atoms whose images lie 11.5 Å apart. There, at one mean-value k-point, away from Γ, VASP relaxed ten defect structures with PBEsol, and then, with r²SCAN+rVV10, the best at each charge that the defect held. A relaxation stops, often at its first step in the second functional, once it is predicted to gain under 4 meV more in the first or 8 meV in the second, and that gain is counted. One that runs out of steps may have up to 50 meV left. The size correction (after Kumagai and Oba) uses a static permittivity of 15.3 to 15.4 by axis, from our DFT code's perturbation theory with r²SCAN. That functional gives this crystal a direct gap of only 0.22 eV, so the permittivity is a rough one, from a coarse k-mesh that avoids the points of high symmetry. Of three sites it is on the one that is lowest at a charge of −1, by 0.06 and 0.13 eV in PBEsol. Its other charges were started only there, and on another site its levels may differ. Of the four sites that Ga has, only three were calculated.", "VASP then ran HSE06 on two of the defect's structures and on the perfect cell, with the atoms held. Those are the states that were stable in r²SCAN or might become so, and the hybrid hasn't tested any other charge. The valence-band top is the perfect cell's highest level, moved by r²SCAN's step from its k-point to the true top, and the gap of 0.6 eV is HSE06's by our DFT code. Spin–orbit coupling is left out, and may narrow that gap by up to a few tenths of an eV.", "As the Fermi level rises through the gap, the defect's charge goes from 0 to −1. (0/−1) is shallow: no deeper state of its hole was found, and a hydrogen-like model with a calculated band mass of 0.36 free-electron masses binds it by roughly 0.021 eV. No positive state was found to be stable in the gap.", "Counting from the valence-band top, the study from r²SCAN+rVV10's energies, in the same gap, has (0/−1) shallow, about 0.021 eV from the valence-band top by a hydrogen-like model.", "At a charge of −1, it has 4 Sb at 2.74 Å, where Ga had 4 Sb at 2.66 Å.", "In HSE06 some of the charge is in a band at a charge of 0, so that state is left out.", "These further numbers aren't settled. A state at a charge of 0 isn't counted, since some of the charge is in a band. If it is counted, then by HSE06's own states, at 0 and −1, (0/−1) lies 0.05 eV inside the valence band. The energy of so spread a hole depends on the cell. At its one k-point, the perfect crystal's highest filled level lies 0.22 eV below the valence-band top, and the hole gains up to 0.06 eV by exchange with itself."], "on_the_method": {"known_error": "Only two deep acceptors' levels were checked, which were 0.06 and 0.13 eV deeper than measured."}}, "run_times": {"this_property": ["Our DFT code, r²SCAN single point, 2 runs (10 atoms): 8 s (49 k-points) and 14 s (169 k-points) on 4 vCPUs (AMD EPYC).", "Our DFT code, r²SCAN single point with band energies, 3 runs (10 atoms, 100 k-points): from 12 s (bands at 3 k-points) to 18 s (bands at 55 k-points) on 4 vCPUs (AMD EPYC), summing to 47 s.", "Our DFT code, HSE06 single point with band energies, 2 runs (10 atoms, 64 k-points, bands at 3 k-points): 2.3 to 2.4 min each on 16 vCPUs (AMD EPYC).", "Our DFT code, r²SCAN single point with band energies (10 atoms, 100 k-points, bands at 4 k-points): 12 s on 4 vCPUs (Intel Xeon 6975P-C).", "Our DFT code, r²SCAN DFPT permittivity and Born charges with their ground state (10 atoms, 25 k-points): 5.8 min on 4 vCPUs (AMD EPYC 9R45).", "Our DFT code, r²SCAN DFPT Γ-point phonons with their ground state (10 atoms, 25 k-points): 52 min on 4 vCPUs (Intel Xeon 6975P-C).", "pydefect, finite-size charge corrections, 10 runs: 2 to 3 s each on 4 vCPUs, summing to 21 s.", "Its runs, timed or not, include those on the perfect crystal, and the semilocal search for the defect's structures."]}}